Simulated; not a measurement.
{"formula": "CuFe2(P2O7)2", "space_group": "P2_1/c", "property": "refractive index and optical absorption", "method": {"name": "r²SCAN+U by independent particles, moved to HSE06's gap, without excitons, local fields, phonons or spin–orbit coupling", "program": "dft", "known_error": "We have no test on magnets, and in our tests on 54 other crystals with direct gaps over 1.2 eV, it missed the refractive index measured below the gap by 3% on average."}, "notes": ["In a magnet one shift for all transitions is crude, and those within an ion's own shell, which colour many such crystals, are missing.", "The onsets share the error of HSE06's gap. In our tests on 44 magnetic insulators of 3d metals, HSE06 missed the measured gap, mostly an edge of absorption, by 0.7 eV on average, and was usually too wide.", "Coordinates of k are in the reciprocal axes of the conventional cell.", "The remaining notes are on the crystal's structure and ground state.", "r²SCAN+U can choose the wrong magnetic order, or give one to a crystal that really has none."], "caution": "The crystal's structure or ground state is in some doubt; see the notes after the results.", "structure": {"cell": {"a": 6.61, "b": 5.182, "c": 16.807, "beta": 111.15}, "sites": [["Cu", "2a", 0, 0, 0], ["Fe", "4e", 0.2168, 0.2455, 0.8801], ["P", "4e", 0.1143, 0.2485, 0.6678], ["P", "4e", 0.4507, 0.2237, 0.5949], ["O", "4e", 0.018, 0.5274, 0.8827], ["O", "4e", 0.0382, 0.5061, 0.6185], ["O", "4e", 0.1267, 0.223, 0.2579], ["O", "4e", 0.2588, 0.1989, 0.013], ["O", "4e", 0.3576, 0.2183, 0.6707], ["O", "4e", 0.3698, 0.5815, 0.3808], ["O", "4e", 0.4787, 0.0495, 0.4128]], "relaxed_in": "r²SCAN+U (U = 2.5 eV on Fe)", "starting_structure": "a measured one from the Crystallography Open Database"}, "values": {"refractive_index_at_long_wavelengths": 1.7, "electronic_permittivity": 2.89, "refractive_index_at_589_nm": 1.73, "refractive_index_at_589_nm_by_polarisation": {"at 3° from a": 1.72, "along b": 1.73, "nearly perpendicular to the ab plane": 1.75}, "birefringence_at_long_wavelengths": 0.026, "birefringence_at_589_nm": 0.032, "abbe_number": 26, "onset_of_direct_absorption_at_1_per_μm_eV": 4.04, "onset_above_band_gap_eV": 0.18, "onset_of_direct_absorption_at_10_per_μm_eV": 4.19, "direct_absorption_at_589_nm_per_μm": 0, "efficiency_of_an_ideal_solar_cell_0.5_μm_thick_by_direct_absorption_percent": 0.0}, "ground_state": {"method": "r²SCAN+U", "program": "dft", "energy_above_hull_meV_per_atom": 0, "magnetic_order": "ferrimagnetic", "kind_of_order_is_decided_in_this_method": false}, "notes_on_the_results": {"notes": ["Every transition is moved up by 1.57 eV, which makes the least direct gap 3.88 eV, as in HSE06. That is also its band gap, to within 0.02 eV.", "The transition across r²SCAN+U's least direct gap, at the zone-boundary point k = (0.5, 0, 0), is forbidden or nearly so: its Kane energy 2|p|²/m is under 0.01 eV. The first transition at that point whose mean Kane energy is 1 eV or more lies 1.13 eV higher.", "Some polarisation reaches 1 per μm at 3.95 eV, and at 4.09 eV all of them do, a spread of 0.14 eV. The first polarisation lies at 29° from c and the last at 15° from a, 24° apart. In between, the strongest absorption falls back to 0.95 per μm, at 4.02 eV.", "Up to 11 eV, the mean ε₂, smoothed, has peaks of 0.85 at 4.3 eV, 2.4 at 5.0 eV and 0.78 at 7.9 eV.", "The remaining notes are on the crystal's structure and ground state.", "The magnetic order is undecided, since the lowest states are too close to rank with confidence.", "The crystal has moments on Cu, which has no U, and in our tests on such compounds the gap in r²SCAN+U was typically a third of HSE06's."]}, "run_times": {"this_property": ["HSE06 single point with band energies (42 atoms, 12 k-points, bands at 2 k-points, spin-polarised): 92 s on 16 vCPUs (AMD EPYC).", "r²SCAN+U single point with independent-particle optics, 2 runs (42 atoms, 96 k-points, spin-polarised): 2.6 min (1 k-point for the optics, 78 empty bands) and 24 min (138 empty bands) on 16 vCPUs (AMD EPYC).", "Together these used 7.5 vCPU-hours."]}}